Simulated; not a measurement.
{"formula": "TbAl4", "space_group": "Imma", "property": "surface energy and work function", "of": {"face": "(0 1 1)", "termination": "half a plane of Al, with Tb at 0.78 Å beneath it as cut"}, "method": {"name": "r²SCAN on a slab", "program": "our DFT code", "known_error": "In our r²SCAN tests, work functions were 0.2 eV too low on average and up to 0.7 (37 faces of 16 crystals), and five elements' mean surface energies within 21% of measurement; compounds' are untested."}, "notes": ["The surface stress is rough: in our test on one face of a metal, it went from 0.8 to 1.9 N/m with the mesh and the thickness.", "The cut leaves half of one plane on each side, and a face that ends in a whole plane can have very different values.", "The cut breaks 30.2 Tb–Al (3.07 to 3.15 Å) and 12.1 Al–Al (2.72 to 3.13 Å) bonds per nm², for the two new faces together.", "The slab is bare and stoichiometric. A learned potential (PET-OMat) chose its cut and starting positions, from which r²SCAN relaxed it. A reconstruction may have been missed, and no other thickness was tried.", "The remaining notes are on the crystal's structure and ground state.", "Tb is calculated as trivalent, with its 4f electrons held in the core, so their moment and levels are left out. Its PAW file is pslibrary's, regenerated with an added f projector that was set by agreement with VASP."], "structure": {"cell": {"a": 4.405, "b": 6.258, "c": 13.672}, "sites": [["Tb", "4e", 0, 0.25, 0.3875], ["Al", "4a", 0, 0, 0], ["Al", "4e", 0, 0.25, 0.6134], ["Al", "8h", 0, 0.0366, 0.8019]], "relaxed_in": "r²SCAN", "starting_structure": "a calculated one from the Materials Project", "slab": {"atoms": 60, "thickness_A": 17.1, "surface_cell": {"a": 4.4, "b": 15.04, "gamma": 90.0}}}, "values": {"surface_energy_J_per_m2": 1.3, "work_function_eV": 3.2, "tensile_surface_stress_averaged_over_directions_N_per_m": 0.2, "outer_atoms_move_out_from_slab_middle_A": {"Al": -0.67}}, "ground_state": {"method": "r²SCAN", "program": "our DFT code", "energy_above_hull_meV_per_atom": 13, "magnetic_order_without_4f_moments": "none"}, "notes_on_the_results": {"notes": ["Another cut of this face gives 1.32 J/m², as the mean of its two sides.", "Another cut of this face gives 1.19 J/m²."]}, "run_times": {"this_property": ["The learned potential PET-OMat, first guess at the structure, which DFT may not use (10 atoms): 10 s on 4 vCPUs (Intel Xeon).", "The learned potential PET-OMat, screening and relaxations of candidate slabs, 4 runs (at most 112 atoms): from 38 s (1 face) to 2.9 min (14 faces) on 16 vCPUs, summing to 5.2 min.", "Our DFT code, r²SCAN relaxation in a fixed cell (50 atoms, 18 k-points, cell with vacuum, 5 steps): 5 s on one H100 GPU.", "Our DFT code, r²SCAN relaxation in a fixed cell, 5 runs (cell with vacuum): from 10 s (20 atoms, 54 k-points, 4 steps) to 43 s (60 atoms, 25 k-points, 5 steps) on 16 vCPUs (AMD EPYC), summing to 2.5 min.", "Our DFT code, r²SCAN single point, 4 runs: from 59 s (10 atoms, 1,080 k-points) to 2.4 min (20 atoms, 630 k-points) on 4 vCPUs, summing to 7.1 min.", "Our DFT code, r²SCAN single point, 8 runs: from 15 s (20 atoms, 117 k-points, cell with vacuum) to 1.9 min (60 atoms, 49 k-points, cell with vacuum) on 16 vCPUs, summing to 6.2 min.", "Together these used 4.2 vCPU-hours and 5 s of an H100.", "These runs were for 6 cuts of its faces together."]}}